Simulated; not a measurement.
{"formula": "MgNi2O4", "space_group": "Pbcm", "property": "band gap", "method": {"name": "HSE06, without phonons or spin–orbit coupling", "program": "dft", "known_error": "In our tests on 44 magnetic insulators of 3d metals, HSE06 missed the measured gap, mostly an edge of absorption, by 0.7 eV on average, and was usually too wide."}, "notes": ["The least direct gap is taken within one spin.", "HSE06's band edges were sought on its k-mesh, at points where the ground state's bands lie at or near their edges, and where its own levels pointed to a narrower gap. So a place that symmetry doesn't fix is usually taken from those bands, and is only rough.", "HSE06 can hold up moments and open a false gap in a compound that is really a metal, as many with one d electron or a mixed valence are.", "Coordinates of k are in the reciprocal axes of the conventional cell.", "The remaining notes are on the crystal's structure and ground state.", "r²SCAN+U can choose the wrong magnetic order, or give one to a crystal that really has none."], "caution": "The crystal's structure or ground state is in some doubt; see the notes after the results.", "values": {"band_gap_eV": 1.43, "gap_type": "indirect", "valence_top_at": "Γ", "conduction_bottom_at": "near k = (0.21, 0, 0)", "least_direct_gap_eV": 1.63, "least_direct_gap_at": "Γ", "sizes_of_the_largest_moments_within_atomic_spheres_μB": {"Ni": 0.93}}, "structure": {"cell": {"a": 2.89, "b": 9.405, "c": 9.24}, "sites": [["Mg", "4d", 0.2175, 0.1451, 0.25], ["Ni", "8e", 0.2687, 0.6136, 0.5701], ["O", "4c", 0.1641, 0.25, 0], ["O", "4d", 0.2826, 0.795, 0.25], ["O", "8e", 0.2756, 0.527, 0.1132]], "relaxed_in": "r²SCAN+U (U = 2.4 eV on Ni)", "starting_structure": "a calculated one from the Materials Project"}, "ground_state": {"method": "r²SCAN+U", "program": "dft", "energy_above_hull_meV_per_atom": 73, "band_gap_eV": 0.0, "magnetic_order": "ferromagnetic", "kind_of_order_is_decided_in_this_method": false}, "notes_on_the_results": {"notes": ["Both edges belong to the majority spin.", "The structure was relaxed as a metal's, since r²SCAN+U leaves it no gap.", "The remaining notes are on the crystal's structure and ground state.", "Another structure of this formula, one from our own calculations in space group Imma, lies 70 meV per atom below the crystal.", "The magnetic order is undecided, since the lowest states are too close to rank with confidence.", "The crystal comes out as a metal with its U, which suits insulators: a U favours moments, and an order of charges or orbitals that would open a gap can be missed."]}, "run_times": {"this_property": ["HSE06 single point with band energies, 2 runs (28 atoms, 81 k-points, spin-polarised): 99 s (bands at 11 k-points) and 2.3 min (bands at 7 k-points) on 16 vCPUs (AMD EPYC)."]}}